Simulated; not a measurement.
{"formula": "Rb3KAu2Bi2", "space_group": "Pm", "property": "Mössbauer parameters", "of": {"nucleus": "197Au"}, "method": {"name": "r²SCAN+rVV10", "program": "dft", "known_error": "Those of linear gold(I) were 11 to 38% too small, and those of square-planar gold(III) up to 1.9 mm/s off, most of all where the measured one is near zero."}, "notes": ["Spin–orbit coupling is left out, which can move the gradients at and beside Au and Bi. In our tests it moved some heavy elements' by next to nothing, and Bi's in Bi₂Se₃ by over half.", "The line was fitted to shifts from −1.47 to +2.45 mm/s, so one outside that range may be further off."], "caution": "The crystal's structure or ground state is in some doubt; see the notes after the results.", "values": {"sites": {"Au": {"isomer_shift_mm_per_s": null, "quadrupole_splitting_mm_per_s": -4.7, "Vzz_1e21_V_per_m2": -44.3, "asymmetry": 0.08, "Vzz_axis": "towards a neighbouring Bi"}}}, "structure": {"cell": {"a": 6.551, "b": 6.85, "c": 6.991, "beta": 108.44}, "sites": [["Rb", "1a", 0, 0, 0], ["Rb", "1a", 0.35, 0, 0.677], ["Rb", "1b", 0.3386, 0.5, 0.3894], ["K", "1b", 0.6854, 0.5, 0.0649], ["Au", "2c", 0.8477, 0.2532, 0.5257], ["Bi", "1a", 0.5857, 0, 0.2544], ["Bi", "1b", 0.1013, 0.5, 0.8122]], "relaxed_in": "r²SCAN+rVV10", "starting_structure": "a calculated one from the Open Quantum Materials Database"}, "ground_state": {"method": "r²SCAN+rVV10", "program": "dft", "energy_above_hull_meV_per_atom": 2, "magnetic_order": "none"}, "notes_on_the_results": {"notes": ["The parameters are for atoms at rest. Velocities are for the γ ray of 77.3 keV. The splitting has the sign of eQVzz, for the ground level's tabulated quadrupole moment Q of +547 mb (Stone, IAEA, INDC(NDS)-0833, 2021).", "At Au the isomer shift comes out as +3.80 mm/s.", "By Löwdin's projections in the DFT code, Au's d orbitals hold 9.81 electrons, and dxy + dx²−y² − (dxz + dyz)/2 − dz² is +0.13, with z along the axis of Vzz. These counts move charge from anions to cations, so they compare only between sites with like neighbours, and to about 0.03 electron. A positive imbalance makes Vzz more positive, but uneven p orbitals, which aren't counted, often outweigh it.", "The isomer shift is against a source in Pt, from the density at the nucleus by a straight line that is fitted to the measured shifts of 12 sites. It misses those by nearly a fifth of their range, so the shift isn't given as a value.", "The remaining notes are on the crystal's structure and ground state.", "Spin–orbit coupling narrows the gap in r²SCAN+rVV10 little, if at all. In our tests on such compounds of Pb, Bi or Po, that gap was typically 20 to 30% narrower than HSE06's, which may itself be too wide.", "We don't give the band gap with spin–orbit coupling, which is in doubt."]}, "run_times": {"this_property": ["r²SCAN+rVV10 single point with electric field gradients (8 atoms, 150 k-points): 87 s on 4 vCPUs (Intel Xeon).", "r²SCAN+rVV10 single point (8 atoms, 150 k-points): 81 s on 4 vCPUs (Intel Xeon).", "Together these used 11 vCPU-minutes."]}}